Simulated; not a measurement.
{"formula": "Mg8Pd2Sn3", "space_group": "Cmmm", "property": "relaxed structure and formation energy", "method": {"name": "r²SCAN", "program": "dft", "known_error": "On alloys and other crystals with few anions or none in our tests, it missed measured formation enthalpies by 0.05 eV per atom and volumes by 1.5% on average. Its competing phases and elements may have used any of our builds. Put on one zero, their energies agreed within 0.13 meV per atom in nine of ten, but about one magnetic run in fifty ended in another state."}, "notes": ["A learned potential took the relaxation's first steps, and DFT finished it. No distortion of lower symmetry was looked for, except any that an order of spins or orbitals brings, so the crystal may be unstable against one.", "The values with spin–orbit coupling rest on a further run, with no atom moved. All the others leave it out.", "The hull is built from a list of measured and predicted phases of these elements, in the same method. Most of those were relaxed by a learned potential and then loosely by DFT, which in a few left the potential's cell as it was.", "In our tests the cohesive energies of 22 transition metals missed by 0.4 eV per atom on average, and a compound carries its elements' errors in proportion.", "The states at the Fermi level are averaged over about 0.1 eV.", "A label such as Mg1 counts that element's sites, in the structure's order.", "The formation energy is relative to hcp Mg, fcc Pd (ferromagnetic in r²SCAN, unlike the real metal; the moments lower that metal by about 10 meV per Pd atom) and grey Sn.", "Our list of phases has no other structure of this formula, so none was compared.", "r²SCAN puts grey tin, the reference for Sn, about 0.1 eV per atom too far below white tin, the metal (against the real difference in Mehl et al., arXiv:2010.07168). So a metal's formation energy can be about 0.1 eV too high for each Sn atom, as our fit to measured intermetallics also finds, with a wide scatter. That changes its energy above the hull only where elemental Sn is a competing phase."], "values": {"formation_energy_eV_per_atom": -0.281, "energy_above_hull_meV_per_atom": 120, "cohesive_energy_eV_per_atom": 2.72, "band_gap_eV": 0.0, "states_at_fermi_level_per_eV_per_atom": 0.29, "unenhanced_sommerfeld_coefficient_mJ_per_K2_per_mol_of_atoms": 0.68, "density_g_per_cm3": 4.37, "volume_Å3_per_atom": 22.29, "magnetic_order": "none", "formation_energy_with_spin_orbit_eV_per_atom": -0.279, "band_gap_with_spin_orbit_eV": 0.0, "states_at_fermi_level_with_spin_orbit_per_eV_per_atom": 0.29, "dimensions_of_bonding": 3, "is_polar": false, "nearest_neighbours_Å": {"Mg–Pd": 2.71, "Mg–Mg": 2.8, "Mg–Sn": 2.92}, "neighbours": {"Mg1": "5 Mg (1 at 2.80 and 4 at 3.09 Å), 2 Pd at 2.83 Å and 2 Sn at 2.95 Å", "Mg2": "2 Pd at 2.71 Å, 6 Mg (1 at 2.80, 1 at 3.38 and 4 at 3.48 Å) and 4 Sn (2 at 2.92 and 2 at 3.13 Å)", "Mg3": "2 Pd at 2.72 and 2.74 Å (112° apart), 5 Mg (1 at 3.05, 2 at 3.09 and 2 at 3.48 Å) and 3 Sn (2 at 3.06 and 1 at 3.17 Å)", "Pd": "8 Mg at 2.71 to 2.83 Å and 1 Sn at 2.98 Å", "Sn1": "8 Mg (4 at 2.92 and 4 at 3.17 Å), 2 Pd at 2.98 Å and 4 Sn at 3.56 Å", "Sn2": "8 Mg (2 at 2.95, 4 at 3.06 and 2 at 3.13 Å) and 3 Sn (2 at 3.56 and 1 at 3.62 Å)"}, "lowest_mixture_of_other_formulas": [{"formula": "Mg2Sn", "space_group": "Fm-3m", "share_of_atoms": 0.692, "formation_energy_eV_per_atom": -0.26, "structure_is_from": "the Materials Project"}, {"formula": "MgPd", "space_group": "Pm-3m", "share_of_atoms": 0.308, "formation_energy_eV_per_atom": -0.717, "structure_is_from": "the Materials Project"}], "energy_above_that_mixture_meV_per_atom": 120}, "structure": {"cell": {"a": 8.888, "b": 13.656, "c": 4.775}, "sites": [["Mg", "4i", 0, 0.171, 0], ["Mg", "4i", 0, 0.3763, 0], ["Mg", "8q", 0.2163, 0.1405, 0.5], ["Pd", "4j", 0, 0.2818, 0.5], ["Sn", "2c", 0.5, 0, 0.5], ["Sn", "4g", 0.2034, 0, 0]], "relaxed_in": "r²SCAN", "before_relaxation": {"source": "a calculated one from the Alexandria database", "space_group": "Cmmm", "cell": {"a": 8.754, "b": 13.919, "c": 4.833}, "sites": [["Mg", "4i", 0, 0.1775, 0], ["Mg", "4i", 0, 0.3788, 0], ["Mg", "8q", 0.2123, 0.1405, 0.5], ["Pd", "4j", 0, 0.2835, 0.5], ["Sn", "2c", 0.5, 0, 0.5], ["Sn", "4g", 0.1934, 0, 0]]}}, "notes_on_the_results": {"notes": ["No moments survive from a start with parallel spins.", "Its electrons could fill whole bands, but these overlap the next by at least 1.84 eV."]}, "run_times": {"relaxation_and_ground_state": ["The learned potential PET-MAD, first guess at the structure, which DFT may not use (13 atoms): 8 s on 4 vCPUs (AMD EPYC).", "r²SCAN single point, 3 runs (13 atoms): from 14 s (120 k-points, light settings) to 25 s (120 k-points, spin-polarised, light settings) on 4 vCPUs (Intel Xeon), summing to 56 s.", "r²SCAN single point (13 atoms, 324 k-points): 17 s on 16 vCPUs (Intel Xeon).", "r²SCAN relaxation, 2 runs (13 atoms): 8 s (144 k-points, 8 steps) and 32 s (324 k-points, 6 steps) on 16 vCPUs.", "r²SCAN single point with band energies (13 atoms, 144 k-points, bands at 139 k-points): 18 s on 16 vCPUs (Intel Xeon).", "r²SCAN single point with density of states (13 atoms, 90 k-points, 720-point k-mesh for the density of states): 14 s on 16 vCPUs (Intel Xeon).", "r²SCAN+SOC single point with density of states (13 atoms, 90 k-points, 720-point k-mesh for the density of states): 55 s on 16 vCPUs (Intel Xeon).", "Together these used 43 vCPU-minutes."]}}